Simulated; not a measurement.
{"material": "amorphous Sn₆₃In₃₇ oxide", "family": "amorphous oxide semiconductors", "design": {"base": "In", "second": "Sn", "second_percent": 63, "third": null, "third_percent": 0, "fourth": null, "fourth_percent": 0}, "nominal_atomic_percent": {"In": 13.14, "O": 64.48, "Sn": 22.38}, "method": "One cell of this glass, which learned potentials quenched from the melt and DFT then relaxed. One cell's values scatter about the glass's. Springs kept the hot anions from pairing. So fast a quench leaves more disorder than a real glass has, and the composition may really crystallise or unmix. VASP then calculated the cells in r²SCAN+rVV10 at one k-point, without spin. A cell counts as relaxed if no force is over 0.15 eV/Å. A learned potential proposes how the ions follow a strain or a field, and directions in which it slides are pinned. That can leave one cell's modulus a fifth too high. The moduli are Voigt's averages, an upper bound. Neighbours are counted within 1.32 times the cation's usual distance to its three nearest anions, and their means are over the cations. The mean bond length averages each kind of bond's median. The formation energy is from the elements' crystals and molecules, whose runs had their own cutoff and k-meshes, with no correction. The electrons' responses are plain r²SCAN's. The spectrum is of independent electrons on a finer mesh, with the empty bands raised by HSE06's shift. Tauc's line is fitted where α is 30,000 to 200,000 per cm, and no gap is given where it ends well below the cells' lowest transitions. The index is at 633 nm, from ε∞ in a finite field, with that spectrum's dispersion.", "check_against_measurements": {"summary": "Against measurements on dense films and bulk glasses of oxides and oxynitrides, this method's mean error, and its root-mean-square error in a change, were: density 1% low and 5% (45 cases); Young's modulus 18% low and 21% (29 cases); index 1% high and 3% (34 cases); dielectric constant κ 3% low and 37% (76 cases); Tauc gap 13% low and 23% (31 cases, and 1 with no value). Over amorphous materials of all sorts, they were 1% high and 2% for 50 bond lengths, and 1% high and 13% for 53 coordination numbers. No formation energy or thermal conductivity was compared.", "properties": {"density": {"bar": "met", "least_change_taken_as_resolved": "12%"}, "Young's modulus": {"bar": "missed, with an error in a change of 21% (23% among films), against a bar of 11% and 64% for predicting no change", "least_change_taken_as_resolved": "26%"}, "refractive index": {"bar": "missed, with an error in a change of 4.1% among films, against a bar of 3.5% and 19% for predicting no change", "least_change_taken_as_resolved": "7%"}, "dielectric constant κ": {"bar": "missed, with an error in a change of 37% (45% among films), against a bar of 15% and 90% for predicting no change", "least_change_taken_as_resolved": "57%"}, "mean bond length": {"bar": "missed, with an error in a change of 2.7% among films, against a bar of 2% and 22% for predicting no change", "least_change_taken_as_resolved": "4%"}, "mean coordination number": {"bar": "missed, with an error in a change of 13% (15% among films), against a bar of 10% and 69% for predicting no change", "least_change_taken_as_resolved": "17%"}}}, "atoms_in_the_cell": {"In": 14, "O": 67, "Sn": 23}, "density_g_per_cm3": 6.676, "youngs_modulus_gpa": 128.497, "mean_coordination": 5.865, "mean_bond_length_angstrom": 2.106, "formation_energy_ev_per_atom": -1.768, "bulk_modulus_gpa": 110.881, "shear_modulus_gpa": 49.163, "failures": [], "structure_from_the_learned_potential": {"cubic_cell_side_angstrom": 11.06, "positions_angstrom": {"In": [[10.123, 5.937, 2.674], [1.716, 4.084, 4.488], [2.392, 7.336, 3.395], [9.132, 0.098, 8.652], [8.344, 0.883, 3.703], [9.852, 0.184, 0.83], [5.915, 1.929, 8.518], [1.951, 5.413, 0.828], [0.996, 0.498, 3.86], [7.682, 6.393, 5.268], [4.846, 7.904, 0.558], [2.528, 4.455, 7.609], [5.33, 6.94, 8.134], [9.81, 3.275, 5.684]], "O": [[3.436, 4.713, 5.662], [4.035, 7.791, 9.679], [3.156, 1.035, 0.459], [6.447, 4.956, 4.207], [10.34, 1.115, 2.766], [5.325, 1.112, 2.234], [3.156, 8.609, 7.513], [2.173, 5.383, 2.916], [4.136, 2.736, 9.4], [3.095, 3.583, 0.57], [6.482, 8.207, 5.487], [9.213, 7.27, 0.393], [0.984, 1.206, 9.142], [1.389, 7.117, 5.337], [8.495, 9.198, 7.71], [2.207, 11.015, 6.183], [0.354, 9.743, 4.77], [9.812, 9.633, 10.122], [8.128, 2.378, 4.97], [0.652, 10.197, 0.989], [2.683, 0.105, 2.77], [10.45, 11.002, 7.093], [4.647, 7.016, 3.384], [5.288, 10.603, 5.423], [7.302, 0.548, 7.761], [4.149, 5.305, 8.736], [1.473, 6.232, 8.098], [6.669, 3.808, 9.262], [1.154, 7.249, 10.792], [9.203, 1.461, 10.236], [8.346, 6.814, 3.217], [4.116, 5.874, 0.684], [2.588, 2.379, 7.104], [0.413, 8.516, 7.413], [10.241, 2.486, 7.692], [4.432, 0.418, 8.075], [2.314, 9.776, 9.853], [9.089, 4.157, 9.868], [6.586, 5.751, 6.988], [9.457, 9.391, 1.982], [11.04, 4.829, 1.121], [1.633, 2.625, 2.886], [3.115, 8.465, 1.609], [0.639, 4.554, 6.272], [1.371, 3.89, 9.455], [6.519, 1.425, 10.56], [0.444, 1.973, 5.251], [6.168, 4.128, 0.784], [5.418, 2.46, 6.489], [6.229, 9.388, 2.495], [8.319, 10.305, 5.155], [3.731, 2.064, 4.498], [9.587, 7.434, 5.639], [8.814, 3.21, 1.609], [5.844, 9.014, 8.118], [0.383, 2.179, 0.332], [0.446, 7.446, 2.433], [9.048, 5.03, 6.549], [4.678, 10.042, 11.042], [7.952, 0.534, 1.717], [10.538, 4.2, 3.777], [9.564, 6.676, 8.501], [3.216, 8.975, 4.459], [4.49, 3.821, 2.989], [7.189, 9.199, 0.015], [6.462, 6.843, 1.286], [7.058, 6.712, 9.46]], "Sn": [[7.859, 8.212, 1.767], [10.877, 8.387, 0.807], [5.163, 8.868, 4.129], [4.745, 4.364, 10.42], [3.952, 1.019, 6.18], [9.893, 9.369, 6.063], [8.513, 8.111, 9.624], [2.35, 2.254, 10.228], [6.231, 11.019, 0.913], [8.053, 5.225, 8.384], [1.892, 8.97, 5.974], [7.721, 3.021, 11.052], [10.789, 3.038, 2.054], [3.572, 2.013, 2.364], [5.025, 3.719, 4.981], [10.64, 2.906, 9.613], [5.522, 5.428, 2.379], [1.879, 7.911, 9.044], [2.632, 10.243, 0.9], [4.186, 9.764, 8.99], [0.866, 1.325, 7.119], [10.949, 6.413, 6.801], [6.845, 9.979, 6.619]]}}, "structure_relaxed_by_dft": {"cubic_cell_side_angstrom": 11.04, "positions_angstrom": {"In": [[10.106, 5.93, 2.68], [1.726, 4.077, 4.485], [2.388, 7.32, 3.382], [9.12, 0.101, 8.645], [8.313, 0.894, 3.684], [9.848, 0.19, 0.826], [5.904, 1.921, 8.502], [1.944, 5.395, 0.819], [0.996, 0.491, 3.848], [7.67, 6.378, 5.261], [4.835, 7.883, 0.551], [2.534, 4.446, 7.596], [5.308, 6.934, 8.102], [9.787, 3.264, 5.674]], "O": [[3.453, 4.718, 5.654], [4.011, 7.772, 9.663], [3.163, 1.031, 0.448], [6.455, 4.949, 4.189], [10.314, 1.113, 2.77], [5.322, 1.119, 2.234], [3.173, 8.567, 7.483], [2.151, 5.369, 2.906], [4.13, 2.737, 9.369], [3.097, 3.566, 0.574], [6.468, 8.189, 5.478], [9.189, 7.248, 0.392], [0.987, 1.201, 9.126], [1.385, 7.088, 5.337], [8.477, 9.171, 7.693], [2.198, 10.986, 6.189], [0.354, 9.715, 4.755], [9.814, 9.611, 10.1], [8.092, 2.393, 4.948], [0.657, 10.178, 0.991], [2.688, 0.104, 2.758], [10.43, 10.978, 7.084], [4.647, 7.001, 3.374], [5.273, 10.584, 5.415], [7.289, 0.543, 7.756], [4.138, 5.305, 8.728], [1.467, 6.21, 8.103], [6.66, 3.804, 9.238], [1.142, 7.238, 10.77], [9.181, 1.475, 10.221], [8.33, 6.816, 3.222], [4.107, 5.858, 0.683], [2.575, 2.377, 7.092], [0.417, 8.507, 7.414], [10.216, 2.488, 7.687], [4.412, 0.415, 8.063], [2.298, 9.772, 9.82], [9.072, 4.162, 9.855], [6.561, 5.732, 6.969], [9.439, 9.381, 1.986], [11.011, 4.821, 1.115], [1.633, 2.622, 2.877], [3.106, 8.442, 1.602], [0.639, 4.537, 6.269], [1.374, 3.895, 9.453], [6.494, 1.427, 10.542], [0.441, 1.964, 5.239], [6.167, 4.111, 0.787], [5.418, 2.451, 6.481], [6.214, 9.383, 2.491], [8.301, 10.291, 5.138], [3.717, 2.067, 4.491], [9.573, 7.409, 5.632], [8.796, 3.21, 1.62], [5.84, 9.004, 8.108], [0.387, 2.168, 0.336], [0.442, 7.444, 2.437], [9.025, 5.008, 6.553], [4.677, 10.02, 11.016], [7.94, 0.541, 1.695], [10.514, 4.193, 3.78], [9.546, 6.665, 8.494], [3.208, 8.963, 4.446], [4.483, 3.816, 2.985], [7.189, 9.191, 0.003], [6.459, 6.83, 1.274], [7.029, 6.701, 9.439]], "Sn": [[7.845, 8.203, 1.771], [10.851, 8.372, 0.802], [5.153, 8.851, 4.122], [4.745, 4.357, 10.398], [3.938, 1.019, 6.167], [9.871, 9.348, 6.043], [8.488, 8.099, 9.608], [2.354, 2.247, 10.201], [6.216, 11.002, 0.906], [8.031, 5.217, 8.375], [1.89, 8.947, 5.963], [7.717, 3.005, 11.035], [10.774, 3.032, 2.058], [3.564, 2.022, 2.35], [5.039, 3.712, 4.974], [10.624, 2.915, 9.606], [5.522, 5.413, 2.369], [1.866, 7.903, 9.022], [2.633, 10.225, 0.896], [4.177, 9.742, 8.972], [0.858, 1.319, 7.107], [10.934, 6.393, 6.796], [6.832, 9.963, 6.606]]}}, "run_times": ["melt and quench on the learned potential PET-MAD-S 1.6 (with VASP's single points, to correct its pressure), 4 runs (96 to 104 atoms): 2,807 to 4,135 s each on 16 vCPUs (AMD EPYC).", "r²SCAN+rVV10 relaxation in VASP, 6 runs (96 to 104 atoms): 419 to 3,002 s each on 16 vCPUs (AMD EPYC, Intel Xeon).", "r²SCAN response to a field in VASP, 4 runs (96 to 104 atoms): 1,987 to 2,708 s each on 16 vCPUs (AMD EPYC).", "r²SCAN+rVV10 force constants in VASP, 4 runs (96 to 104 atoms): 687 to 927 s each on 16 vCPUs (AMD EPYC, Intel Xeon).", "r²SCAN+rVV10 elastic constants in VASP, 6 runs (96 to 104 atoms): 1,400 to 1,921 s each on 16 vCPUs (AMD EPYC, Intel Xeon).", "HSE06 levels in VASP, 4 runs (96 to 104 atoms): 196 to 335 s each on 16 vCPUs (AMD EPYC, Intel Xeon).", "r²SCAN optical spectrum in VASP, 4 runs (96 to 104 atoms): 1,036 to 2,075 s each on 16 vCPUs (AMD EPYC, Intel Xeon).", "melt and quench on the learned potential PET-MAD-S 1.6, 2 runs (104 atoms): 8,827 to 8,857 s each on 4 vCPUs (AMD EPYC)."]}